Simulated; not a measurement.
{"formula": "Mn9Fe4O24", "space_group": "Cm", "property": "Bader charges", "method": {"name": "r²SCAN+U (U = 1.7 eV on Mn and 2.5 eV on Fe), with Bader's analysis of the density", "program": "our DFT code", "known_error": "In our tests on over 100 crystals, our DFT code's and VASP's mean charges of an element differed by 0.01 e in the median, and by about 0.3 e at most, in perchlorates, where our DFT code's match a calculation with all the electrons."}, "notes": ["Sites are numbered by element in the order of the structure's list, and are given only where an element's atoms differ by 0.05 e or more.", "A Bader charge is not an oxidation state: in a salt it's usually smaller, and in an alloy it also counts how the atoms share the space.", "Our own script averages the atoms' charges, and gives any maximum of the density on a bond between two like atoms of a non-metal or metalloid to those atoms.", "The remaining notes are on the crystal's structure and ground state.", "In our tests on oxides, the gap in r²SCAN with a U missed measured ones by 0.5 eV on average, and was about as often too wide as too narrow.", "r²SCAN+U can choose the wrong magnetic order, or give one to a crystal that really has none."], "structure": {"cell": {"a": 25.131, "b": 5.799, "c": 5.784, "beta": 102.94}, "sites": [["Mn", "2a", 0, 0, 0], ["Mn", "2a", 0.0004, 0, 0.499], ["Mn", "2a", 0.3325, 0, 0.8289], ["Mn", "2a", 0.6623, 0, 0.6606], ["Mn", "2a", 0.6628, 0, 0.1566], ["Mn", "4b", 0.0819, 0.2494, 0.3289], ["Mn", "4b", 0.4194, 0.2484, 0.6693], ["Fe", "2a", 0.3372, 0, 0.307], ["Fe", "2a", 0.7909, 0, 0.5388], ["Fe", "4b", 0.2477, 0.2376, 0.9923], ["O", "2a", 0.0776, 0, 0.1081], ["O", "2a", 0.0778, 0, 0.542], ["O", "2a", 0.2559, 0, 0.2296], ["O", "2a", 0.2573, 0, 0.7584], ["O", "2a", 0.412, 0, 0.8736], ["O", "2a", 0.417, 0, 0.4571], ["O", "2a", 0.5856, 0, 0.5505], ["O", "2a", 0.5861, 0, 0.1151], ["O", "2a", 0.743, 0, 0.7443], ["O", "2a", 0.7447, 0, 0.2322], ["O", "2a", 0.9234, 0, 0.4563], ["O", "2a", 0.9231, 0, 0.8905], ["O", "4b", 0.0043, 0.2166, 0.2539], ["O", "4b", 0.1587, 0.2829, 0.4045], ["O", "4b", 0.1669, 0.29, 0.9125], ["O", "4b", 0.3309, 0.2243, 0.0483], ["O", "4b", 0.3391, 0.2391, 0.5821], ["O", "4b", 0.4961, 0.2822, 0.7466]], "relaxed_in": "r²SCAN+U (U = 1.7 eV on Mn and 2.5 eV on Fe)", "starting_structure": "a calculated one from the Alexandria database"}, "values": {"mean_charges_e": {"Mn": 1.98, "Fe": 1.89, "O": -1.06}, "charges_of_unlike_sites_e": {"O1": -0.99, "O2": -0.99, "O3": -1.18, "O4": -1.1, "O5": -1.01, "O6": -1.04, "O7": -0.98, "O8": -0.98, "O9": -1.23, "O10": -1.24, "O11": -1.01, "O12": -1.0, "O13": -0.99, "O14": -1.01, "O15": -1.04, "O16": -1.09, "O17": -1.22, "O18": -0.98}, "mean_basin_volumes_Å3": {"Mn": 6.8, "Fe": 8.1, "O": 13.2}}, "ground_state": {"method": "r²SCAN+U", "program": "our DFT code", "energy_above_hull_meV_per_atom": 99, "magnetic_order": "ferrimagnetic"}, "run_times": {"this_property": ["Our DFT code, r²SCAN+U single point with Bader charges (37 atoms, 100 k-points, spin-polarised): 3.0 min on 16 vCPUs (Intel Xeon)."]}}